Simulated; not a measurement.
{"formula": "Na2TiSnF8", "space_group": "Cmmm", "property": "Bader charges", "method": {"name": "r²SCAN, with Bader's analysis of the density", "program": "our DFT code", "known_error": "In our tests on over 100 crystals, our DFT code's and VASP's mean charges of an element differed by 0.01 e in the median, and by about 0.3 e at most, in perchlorates, where our DFT code's match a calculation with all the electrons."}, "notes": ["Sites are numbered by element in the order of the structure's list, and are given only where an element's atoms differ by 0.05 e or more.", "A Bader charge is not an oxidation state: in a salt it's usually smaller, and in an alloy it also counts how the atoms share the space.", "Our own script averages the atoms' charges, and gives any maximum of the density on a bond between two like atoms of a non-metal or metalloid to those atoms.", "The values leave out spin–orbit coupling.", "The remaining notes are on the crystal's structure and ground state.", "The gap of a halide in r²SCAN is typically 25 to 35% too narrow, by our tests."], "structure": {"cell": {"a": 7.06, "b": 7.085, "c": 7.107}, "sites": [["Na", "4k", 0, 0, 0.2465], ["Ti", "2b", 0.5, 0, 0], ["Sn", "2c", 0.5, 0, 0.5], ["F", "4g", 0.2356, 0, 0], ["F", "4h", 0.1904, 0, 0.5], ["F", "8n", 0, 0.3174, 0.1931]], "relaxed_in": "r²SCAN", "starting_structure": "a calculated one from the Alexandria database"}, "values": {"mean_charges_e": {"Na": 0.91, "Ti": 2.53, "Sn": 1.69, "F": -0.76}, "charges_of_unlike_sites_e": {"F1": -0.72, "F2": -0.84, "F3": -0.74}, "mean_basin_volumes_Å3": {"Na": 8.4, "Ti": 6.5, "Sn": 21.2, "F": 16.7}}, "ground_state": {"method": "r²SCAN", "program": "our DFT code", "energy_above_hull_meV_per_atom": 91, "magnetic_order": "none"}, "run_times": {"this_property": ["Our DFT code, r²SCAN single point with Bader charges (12 atoms, 216 k-points): 10 s on 4 vCPUs (AMD EPYC)."]}}